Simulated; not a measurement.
{"formula": "V2OF7", "space_group": "Pc", "property": "band gap", "method": {"name": "HSE06, without phonons or spin–orbit coupling", "program": "dft", "known_error": "In our tests on seven magnetic oxides of Ti or V, HSE06's gap was 0.9 to 2.2 eV wider than the measured one."}, "notes": ["Excitations within a partly filled d shell can absorb light far below this gap.", "Coordinates of k are in the reciprocal axes of the conventional cell.", "The remaining notes are on the crystal's structure and ground state.", "r²SCAN+U+rVV10 can choose the wrong magnetic order, or give one to a crystal that really has none.", "A U can give moments to a compound with one d electron that really has none, as it does the metal SrVO₃, and VO₂, whose ions really pair."], "caution": "The crystal's structure or ground state is in some doubt; see the notes after the results.", "values": {"band_gap_eV": 3.11, "gap_type": "direct", "valence_top_at": "zone-boundary point k = (0.5, 0.5, 0)", "conduction_bottom_at": "zone-boundary point k = (0.5, 0.5, 0)", "least_direct_gap_eV": 3.11, "sizes_of_the_largest_moments_within_atomic_spheres_μB": {"V": 0.73}}, "structure": {"cell": {"a": 5.314, "b": 4.867, "c": 9.236, "beta": 105.73}, "sites": [["V", "2a", 0, 0.0574, 0], ["V", "2a", 0.3725, 0.5691, 0.2429], ["O", "2a", 0.2529, 0.086, 0.6118], ["F", "2a", -0.2243, -0.0207, 0.0968], ["F", "2a", 0.1577, 0.2484, 0.8625], ["F", "2a", 0.0589, 0.5898, 0.6032], ["F", "2a", 0.3893, 0.286, 0.3561], ["F", "2a", 0.5411, 0.4768, 1.117], ["F", "2a", 0.6638, 0.2646, 0.8633], ["F", "2a", 0.9055, 0.1966, 0.3666]], "relaxed_in": "r²SCAN+U+rVV10 (U = 1 eV on V)", "starting_structure": "a calculated one from the Alexandria database"}, "ground_state": {"method": "r²SCAN+U+rVV10", "program": "dft", "energy_above_hull_meV_per_atom": 26, "band_gap_eV": 1.4, "magnetic_order": "ferromagnetic", "kind_of_order_is_decided_in_this_method": false}, "notes_on_the_results": {"notes": ["Both edges belong to the majority spin.", "The remaining notes are on the crystal's structure and ground state.", "The crystal's relaxation moved far from the starting structure.", "The crystal's strongest bonds, judged by their lengths, formed chains before its relaxation, and now form a three-dimensional network.", "The magnetic order is undecided, since the lowest states are too close to rank with confidence.", "The gap depends on the order: in r²SCAN+U+rVV10 and on the same k-points, another state, with opposed spins and no net moment, has a gap that is 0.07 eV wider."]}, "run_times": {"this_property": ["HSE06 single point with band energies (20 atoms, 36 k-points, bands at 6 k-points, spin-polarised): 60 s on 16 vCPUs (AMD EPYC)."]}}